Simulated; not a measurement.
{"formula": "CrTi3S8", "space_group": "R-3m", "property": "altermagnetism and spin splitting", "method": {"name": "r²SCAN+rVV10", "program": "dft", "known_error": "Its classing of a given order agreed with a second analysis for all 137 antiferromagnets in our tests, so it is as sure as the calculated order and structure."}, "notes": ["The remaining notes are on the crystal's structure and ground state.", "Without a U, r²SCAN+rVV10 can turn an insulating sulfide or selenide with moments into a metal, as r²SCAN did GaV₄S₈ in our tests, though most such metals had no gap in HSE06 either.", "r²SCAN+rVV10 can give a metal moments that are too large, or that the real one lacks, and can choose the wrong order."], "caution": "The crystal's structure or ground state is in some doubt; see the notes after the results.", "structure": {"cell": {"a": 6.735, "c": 17.757}, "sites": [["Cr", "3a", 0, 0, 0], ["Ti", "9e", 0.5, 0, 0], ["S", "6c", 0, 0, 0.2526], ["S", "18h", 0.165, 0.835, 0.0794]], "relaxed_in": "r²SCAN+rVV10", "starting_structure": "a calculated one from the Alexandria database"}, "values": {"is_altermagnet": false, "largest_spin_moment_within_a_sphere_μB": 2.48}, "ground_state": {"method": "r²SCAN+rVV10", "program": "dft", "energy_above_hull_meV_per_atom": 56, "magnetic_order": "antiferromagnetic", "kind_of_order_is_decided_in_this_method": false}, "notes_on_the_results": {"notes": ["In the calculated order, spins are parallel out to 6.73 Å, and opposed in all of the Cr–Cr pairs at 7.08 Å and in all at 9.77 Å. The real crystal's pattern can be another.", "It isn't an altermagnet, since a translation takes one spin's atoms to the other's, which makes the two spins' bands the same at every k-point. None of the orders that were searched is one.", "The remaining notes are on the crystal's structure and ground state.", "The crystal's relaxation began in space group C2/m with 12 atoms in the primitive cell, and ended within 0.03 Å of the higher symmetry of space group R-3m.", "The magnetic order is undecided, since the lowest states are too close to rank with confidence."]}}